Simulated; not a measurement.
{"formula": "CaTh(PO4)2", "space_group": "P-1", "property": "Bader charges", "method": {"name": "r²SCAN, with Bader's analysis of the density", "program": "our DFT code", "known_error": "In our tests on over 100 crystals, our DFT code's and VASP's mean charges of an element differed by 0.01 e in the median, and by about 0.3 e at most, in perchlorates, where our DFT code's match a calculation with all the electrons."}, "notes": ["A Bader charge is not an oxidation state: in a salt it's usually smaller, and in an alloy it also counts how the atoms share the space.", "Our own script averages the atoms' charges, and gives any maximum of the density on a bond between two like atoms of a non-metal or metalloid to those atoms.", "The values leave out spin–orbit coupling.", "The remaining notes are on the crystal's structure and ground state.", "The gap in r²SCAN is typically 20 to 30% too narrow, by our tests."], "values": {"mean_charges_e": {"Ca": 1.68, "Th": 2.94, "P": 3.88, "O": -1.55}, "mean_basin_volumes_Å3": {"Ca": 11.7, "Th": 16.6, "P": 2.7, "O": 13.8}}, "structure": {"cell": {"a": 6.39, "b": 6.667, "c": 6.939, "alpha": 88.6, "beta": 88.4, "gamma": 76.78}, "sites": [["Ca", "2i", 0.0848, 0.2137, 0.1506], ["Th", "2i", 0.3829, 0.2741, 0.6713], ["P", "2i", 0.12, 0.6978, 0.3388], ["P", "2i", 0.3919, 0.8014, 0.8305], ["O", "2i", 0.0047, 0.6126, 0.1777], ["O", "2i", 0.0556, 0.2392, 0.5035], ["O", "2i", 0.2066, 0.9863, 0.8761], ["O", "2i", 0.2292, 0.8706, 0.2724], ["O", "2i", 0.293, 0.6177, 0.7974], ["O", "2i", 0.3151, 0.5321, 0.4102], ["O", "2i", 0.4344, 0.2487, 0.0162], ["O", "2i", 0.4992, 0.127, 0.354]], "relaxed_in": "r²SCAN", "starting_structure": "a calculated one from the Alexandria database"}, "ground_state": {"method": "r²SCAN", "program": "our DFT code", "energy_above_hull_meV_per_atom": 0, "magnetic_order": "none"}, "run_times": {"this_property": ["Our DFT code, r²SCAN single point with Bader charges (24 atoms, 144 k-points): 42 s on 16 vCPUs (Intel Xeon)."]}}